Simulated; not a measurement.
{"material": "amorphous B₆₇Si₂₄N₉ at 2.292 g/cm³", "family": "covalent amorphous films", "design": {"base": "B", "second": "N", "second_percent": 9, "third": "Si", "third_percent": 24, "fourth": null, "fourth_percent": 0, "packing": 91}, "nominal_atomic_percent": {"B": 67.0, "N": 9.0, "Si": 24.0}, "method": "One cell of this glass, which learned potentials quenched from the melt and DFT then relaxed. One cell's values scatter about the glass's. Springs hindered gas molecules from forming while it was hot, and where there is Si they also hinder any O from bonding to C or H. The density is an input. So fast a quench leaves far more dangling bonds than a real film has, and the composition may really crystallise or unmix. VASP then calculated the cells in r²SCAN+rVV10 at one k-point, without spin. A cell counts as relaxed if no force is over 0.15 eV/Å. A learned potential proposes how the ions follow a strain or a field, and directions in which it slides are pinned. That can leave one cell's modulus a fifth too high. The moduli are Voigt's averages, an upper bound. Neighbours are counted within 0.4 Å of the sum of their covalent radii but not across four-membered rings, and their means are over the atoms other than hydrogen. The mean bond length averages each kind of bond's median, and leaves out bonds to hydrogen. The formation energy is from the elements' crystals and molecules, whose runs had their own cutoff and k-meshes, with no correction. The electrons' responses are plain r²SCAN's. The spectrum is of independent electrons on a finer mesh, with the empty bands raised by HSE06's shift. The index is at 633 nm, from ε∞ in a finite field, with that spectrum's dispersion. A defect's absorption can pull a cell's index below √ε∞.", "check_against_measurements": {"summary": "Against measurements on deposited films, at their measured densities, this method's mean error, and its root-mean-square error in a change, were: Young's modulus 15% high and 31% (9 cases, and 4 with no value); index 31% high and 76% (10 cases, and 7 with no value); dielectric constant κ 4% low and 23% (13 cases, and 1 with no value). Over amorphous materials of all sorts, they were 1% high and 2% for 50 bond lengths, and 1% high and 13% for 53 coordination numbers. The index did no better than predicting no change. No formation energy or thermal conductivity was compared.", "properties": {"Young's modulus": {"bar": "missed, with an error in a change of 31%, against a bar of 22% and 143% for predicting no change", "least_change_taken_as_resolved": "37%"}, "dielectric constant κ": {"bar": "missed, with an error in a change of 23%, against a bar of 15% and 40% for predicting no change", "least_change_taken_as_resolved": "27%"}, "mean bond length": {"bar": "missed, with an error in a change of 2.7% among films, against a bar of 2% and 22% for predicting no change", "least_change_taken_as_resolved": "4%"}, "mean coordination number": {"bar": "missed, with an error in a change of 13% (15% among films), against a bar of 10% and 69% for predicting no change", "least_change_taken_as_resolved": "17%"}}, "failed": {"refractive index": "an error in a change of 76%, against a bar of 3.5% and 18% for predicting no change"}}, "atoms_in_the_cell": {"B": 67, "N": 9, "Si": 24}, "density_g_per_cm3": 2.292, "youngs_modulus_gpa": 187.853, "mean_coordination": 4.86, "mean_bond_length_angstrom": 1.892, "formation_energy_ev_per_atom": 0.11, "pressure_gpa": -6.982, "bulk_modulus_gpa": 100.742, "shear_modulus_gpa": 78.981, "failures": [], "structure_from_the_learned_potential": {"cubic_cell_side_angstrom": 10.337, "positions_angstrom": {"B": [[7.631, 5.837, 5.279], [7.462, 3.159, 0.131], [4.191, 8.801, 10.191], [2.593, 6.888, 5.2], [8.169, 4.225, 4.629], [9.105, 3.291, 5.649], [0.458, 5.742, 3.495], [1.911, 8.499, 7.565], [6.1, 6.549, 1.694], [7.903, 9.837, 10.003], [2.662, 2.94, 1.106], [5.352, 7.688, 9.456], [1.052, 2.463, 0.491], [2.005, 1.304, 1.507], [8.447, 4.216, 7.887], [9.846, 7.181, 0.347], [8.553, 4.462, 0.99], [5.893, 7.444, 7.875], [2.993, 7.024, 6.889], [4.915, 7.717, 2.446], [2.602, 8.526, 5.936], [7.413, 5.464, 2.014], [6.232, 9.032, 0.179], [2.15, 3.694, 9.806], [10.159, 7.679, 5.537], [1.828, 5.727, 6.353], [3.225, 3.444, 2.723], [6.98, 3.869, 1.554], [8.858, 5.746, 7.15], [0.172, 8.055, 7.327], [8.268, 5.594, 8.847], [7.962, 4.503, 6.291], [0.884, 9.055, 6.012], [7.314, 4.14, 9.092], [5.103, 4.953, 6.216], [8.155, 7.107, 9.704], [3.752, 1.744, 1.548], [1.879, 1.32, 7.953], [0.084, 6.347, 6.68], [6.82, 0.366, 3.937], [4.895, 9.289, 1.49], [1.688, 5.943, 2.377], [6.44, 8.316, 1.801], [1.147, 0.644, 0.064], [1.441, 6.731, 7.836], [3.565, 8.03, 1.312], [9.09, 5.797, 0.057], [4.583, 0.446, 2.33], [1.029, 2.385, 9.097], [5.681, 7.996, 6.142], [5.85, 6.34, 5.338], [0.901, 6.355, 5.01], [8.799, 1.322, 2.623], [5.353, 6.199, 0.133], [2.117, 2.354, 3.803], [1.373, 8.024, 4.699], [3.804, 6.965, 10.253], [3.18, 5.142, 2.256], [7.187, 8.282, 7.028], [7.173, 7.514, 5.425], [5.008, 0.673, 4.021], [8.632, 7.577, 4.638], [4.758, 6.586, 6.953], [7.698, 6.977, 8.013], [4.285, 6.321, 1.526], [2.566, 2.878, 8.268], [6.703, 7.346, 0.275]], "N": [[0.176, 8.244, 0.877], [7.605, 1.498, 3.375], [9.426, 10.292, 2.556], [0.539, 0.036, 5.325], [1.294, 8.729, 3.385], [1.578, 1.255, 2.992], [9.809, 2.383, 6.388], [1.94, 2.545, 5.225], [4.231, 3.945, 5.566]], "Si": [[9.699, 2.911, 1.563], [4.233, 9.486, 5.168], [8.823, 5.838, 3.409], [6.91, 3.153, 3.437], [8.758, 8.726, 8.374], [4.102, 2.688, 10.005], [1.62, 7.882, 1.934], [4.4, 7.109, 4.265], [2.636, 3.817, 6.305], [5.708, 4.29, 10.171], [1.252, 4.067, 2.583], [0.952, 1.45, 6.152], [6.343, 3.771, 7.36], [3.923, 1.169, 8.27], [6.468, 10.116, 5.948], [7.78, 8.962, 3.299], [2.549, 9.753, 9.138], [9.744, 9.888, 0.71], [6.144, 1.457, 7.567], [0.613, 10.266, 3.591], [7.726, 1.395, 9.361], [4.649, 2.823, 4.202], [9.518, 2.569, 8.196], [2.182, 5.824, 9.538]]}}, "structure_relaxed_by_dft": {"cubic_cell_side_angstrom": 10.337, "positions_angstrom": {"B": [[7.671, 5.885, 5.286], [7.188, 3.142, 0.137], [4.21, 8.702, 10.209], [2.601, 6.908, 5.204], [8.125, 4.229, 4.718], [9.062, 3.326, 5.747], [0.445, 5.895, 3.353], [1.862, 8.503, 7.572], [6.083, 6.289, 1.584], [7.892, 9.799, 10.042], [2.749, 2.964, 1.198], [5.341, 7.631, 9.429], [1.109, 2.42, 0.596], [2.087, 1.353, 1.598], [8.607, 4.321, 7.889], [0.083, 6.825, 0.758], [8.496, 4.28, 0.789], [5.911, 7.509, 7.881], [2.951, 7.101, 6.923], [4.945, 7.452, 2.363], [2.558, 8.56, 5.974], [7.647, 5.465, 1.85], [6.313, 8.923, 0.213], [2.146, 3.688, 9.908], [10.167, 7.729, 5.523], [1.823, 5.741, 6.345], [3.111, 3.563, 2.916], [7.044, 3.876, 1.64], [8.849, 5.764, 7.082], [0.138, 8.062, 7.316], [8.408, 5.67, 8.769], [7.71, 4.487, 6.407], [0.866, 9.077, 6.032], [7.918, 4.112, 9.375], [4.838, 5.471, 5.843], [8.13, 7.042, 9.611], [3.799, 1.504, 1.402], [1.78, 1.246, 8.145], [0.079, 6.361, 6.602], [6.826, 0.345, 3.802], [4.951, 9.128, 1.505], [1.42, 5.926, 1.866], [6.466, 8.117, 1.793], [1.124, 0.693, 10.279], [1.385, 6.742, 7.841], [3.627, 7.877, 1.289], [8.953, 5.955, 0.322], [4.663, 0.339, 2.297], [0.99, 2.39, 9.213], [5.748, 8.176, 6.243], [5.923, 6.548, 5.226], [0.919, 6.384, 4.956], [8.851, 1.341, 2.643], [5.359, 6.066, 10.303], [2.108, 2.375, 3.899], [1.388, 8.062, 4.697], [3.817, 6.898, 10.175], [3.023, 5.029, 2.048], [7.199, 8.278, 7.093], [7.206, 7.583, 5.461], [4.969, 0.69, 4.011], [8.653, 7.606, 4.661], [4.7, 6.783, 6.976], [7.712, 6.969, 7.998], [4.277, 6.134, 1.392], [2.537, 2.847, 8.352], [6.735, 7.192, 0.257]], "N": [[0.31, 8.238, 0.87], [7.626, 1.51, 3.343], [9.445, 10.275, 2.553], [0.523, 0.071, 5.359], [1.369, 8.776, 3.395], [1.615, 1.269, 3.07], [9.793, 2.426, 6.506], [1.996, 2.542, 5.36], [4.438, 4.038, 5.832]], "Si": [[9.834, 2.956, 1.697], [4.141, 9.418, 5.098], [8.803, 5.93, 3.434], [6.93, 3.166, 3.486], [8.743, 8.733, 8.352], [4.127, 2.747, 10.054], [1.702, 7.954, 1.943], [4.356, 7.259, 4.186], [2.62, 3.825, 6.471], [5.703, 4.303, 9.432], [1.168, 4.162, 2.873], [0.937, 1.45, 6.256], [5.909, 3.768, 7.086], [3.876, 1.143, 8.419], [6.203, 10.332, 5.718], [7.763, 8.923, 3.233], [2.552, 9.671, 9.166], [9.765, 9.812, 0.684], [6.035, 1.452, 7.541], [0.626, 10.292, 3.62], [7.66, 1.37, 9.355], [4.666, 2.819, 4.144], [9.498, 2.551, 8.304], [2.039, 5.839, 9.663]]}}, "run_times": ["melt and quenches on learned NEPs in LAMMPS, and an anneal on PET-MAD-S 1.6, 6 runs (100 atoms): 3,832 to 6,537 s each on 4 vCPUs (AMD EPYC).", "r²SCAN+rVV10 relaxation in VASP, 6 runs (100 atoms): 746 to 1,628 s each on 16 vCPUs (AMD EPYC, Intel Xeon).", "r²SCAN response to a field in VASP, 3 runs (100 atoms): 734 to 915 s each on 16 vCPUs (Intel Xeon).", "r²SCAN+rVV10 force constants in VASP, 3 runs (100 atoms): 358 to 782 s each on 16 vCPUs (AMD EPYC, Intel Xeon).", "r²SCAN+rVV10 elastic constants in VASP, 6 runs (100 atoms): 531 to 1,253 s each on 16 vCPUs (AMD EPYC, Intel Xeon).", "HSE06 levels in VASP, 4 runs (100 atoms): 72 to 93 s each on 16 vCPUs (Intel Xeon).", "r²SCAN optical spectrum in VASP, 4 runs (100 atoms): 286 to 564 s each on 16 vCPUs (AMD EPYC, Intel Xeon).", "r²SCAN response to a field in VASP, with no result: 42 s on 16 vCPUs (Intel Xeon)."]}